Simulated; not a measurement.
{"formula": "Cs2WF6", "space_group": "P-3m1", "property": "electric field gradients and quadrupole couplings", "method": {"name": "r²SCAN+U (U = 3 eV on W)", "program": "dft", "known_error": "In our tests on 74 crystals, none a known magnet or with a U, 83 quadrupole couplings lay typically 10% from the measured ones, but small ones can be far off, and in four salts with nearly degenerate d orbitals Fe's Mössbauer splittings were mostly 1.6 to 3 times too large."}, "notes": ["The gradients are for atoms at rest. Vzz is the tensor's principal value of largest size. A coupling is the size of eQVzz/h, for the isotope's tabulated quadrupole moment Q (Stone, IAEA, INDC(NDS)-0833, 2021).", "Spin–orbit coupling is left out, which can move the gradients at and beside W. In our tests it moved some heavy elements' by next to nothing, and Bi's in Bi₂Se₃ by over half.", "We haven't compared a gradient at W with measurement, so the known error doesn't cover it.", "The gradients are those of the magnetic state, whose order, uneven filling of the orbitals or slight distortion can give a site a gradient or an asymmetry that the structure's symmetry forbids. Where it makes a site's atoms differ, the largest is given. An NQR line leaves out the hyperfine field of that order, which would split it.", "The remaining notes are on the crystal's structure and ground state.", "The gap in r²SCAN+U may be too narrow, but a U on Mo or W can also open a gap in a crystal that is really a metal.", "The magnetic orders were compared without spin–orbit coupling, which is strong on W, and can change which is lowest.", "r²SCAN+U can choose the wrong magnetic order, or give one to a crystal that really has none."], "caution": "The crystal's structure or ground state is in some doubt; see the notes after the results.", "values": {"sites": {"Cs": {"Vzz_1e21_V_per_m2": 1.11, "asymmetry": 0.0, "Vzz_axis": "along c", "isotope": "133Cs", "quadrupole_coupling_size_MHz": 0.092, "highest_NQR_line_MHz": 0.02}, "W": {"Vzz_1e21_V_per_m2": 39.7, "asymmetry": 0.0}, "F": {"Vzz_1e21_V_per_m2": 8.07, "asymmetry": 0.34}}}, "structure": {"cell": {"a": 6.288, "c": 5.029}, "sites": [["Cs", "2d", "1/3", "2/3", 0.2978], ["W", "1a", 0, 0, 0], ["F", "6i", 0.15, 0.85, 0.7765]], "relaxed_in": "r²SCAN+U (U = 3 eV on W)", "starting_structure": "a calculated one, made by putting other elements into a structure from the Materials Project or the Crystallography Open Database and relaxing it with the learned potential PET-OMat"}, "ground_state": {"method": "r²SCAN+U", "program": "dft", "energy_above_hull_meV_per_atom": 0, "magnetic_order": "ferromagnetic", "kind_of_order_is_decided_in_this_method": false}, "notes_on_the_results": {"notes": ["The remaining notes are on the crystal's structure and ground state.", "The lowest calculated mixture of competing phases rests on the fitted energy of W, with which that metal's compounds are usually off by 0.1 eV for each of its atoms, and seldom by over 0.3. Alloys and other metal-rich compounds of W are left out in r²SCAN+U, and one of them might lower the mixture.", "The magnetic order is undecided, since the lowest states are too close to rank with confidence.", "The electrons with a U may settle in several states, and this is the lowest that a search found in this cell."]}, "run_times": {"this_property": ["r²SCAN+U single point with electric field gradients (9 atoms, 252 k-points, spin-polarised): 25 s on 4 vCPUs (Intel Xeon)."]}}